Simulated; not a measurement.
{"formula": "Cs2GeSe4", "space_group": "C2/m", "property": "surface energy and band edges", "of": {"face": "(1 1 0)", "termination": "Cs, with Se at 0.48 Å beneath it as cut"}, "method": {"name": "r²SCAN+rVV10 on a slab, with HSE06 for the band edges that are marked so", "program": "dft", "known_error": "In our tests on ten faces, ionisation energies were on average 0.4 eV off in HSE06 and 0.8 in r²SCAN, and up to 1.1 and 1.7 too low (MgO), and seven faces' affinities 0.3 and 0.4 eV off on average, and up to 0.9 and 1.2; the surface energy is untested."}, "notes": ["The cut breaks 15.8 Cs–Se (3.65 to 3.87 Å) bonds per nm², for the two new faces together.", "The slab is bare and stoichiometric. A learned potential (PET-OMat) chose its cut and starting positions, from which r²SCAN+rVV10 relaxed it, with its middle held. A reconstruction may have been missed.", "The remaining notes are on the crystal's structure and ground state.", "The gap in r²SCAN+rVV10 is typically 20 to 30% too narrow, by our tests."], "caution": "The crystal's structure or ground state is in some doubt; see the notes after the results.", "structure": {"cell": {"a": 15.293, "b": 7.615, "c": 10.082, "beta": 121.8}, "sites": [["Cs", "4i", 0.0897, 0, 0.3555], ["Cs", "4i", 0.3407, 0, 0.2157], ["Ge", "4i", 0.3415, 0, 0.7966], ["Se", "4i", 0.182, 0, 0.7689], ["Se", "4i", 0.3736, 0, 0.5995], ["Se", "8j", 0.0863, 0.2489, 0.0319]], "relaxed_in": "r²SCAN+rVV10", "starting_structure": "a calculated one from the Materials Project", "slab": {"atoms": 42, "thickness_A": 19.7, "surface_cell": {"a": 8.54, "b": 9.66, "gamma": 113.1}}}, "values": {"surface_energy_J_per_m2": 0.23, "ionisation_energy_eV": 4.46, "electron_affinity_eV": 2.45, "ionisation_energy_hse06_eV": 4.78, "electron_affinity_hse06_eV": 2.2, "gap_at_face_eV": 2.0, "tensile_surface_stress_averaged_over_directions_N_per_m": 0.1, "outer_atoms_move_out_from_slab_middle_A": {"Cs": -0.25}}, "ground_state": {"method": "r²SCAN+rVV10", "program": "dft", "energy_above_hull_meV_per_atom": 0, "magnetic_order": "none"}, "notes_on_the_results": {"notes": ["The remaining notes are on the crystal's structure and ground state.", "Learned potentials relaxed some other structures of this formula and put them higher, and DFT didn't calculate them, so one may still be lower."]}, "run_times": {"this_property": ["The learned potential PET-OMat, first guess at the structure, which DFT may not use (14 atoms): 13 s on 4 vCPUs (AMD EPYC).", "The learned potential PET-OMat, screening and relaxations of candidate slabs, 3 runs (at most 128 atoms): from 41 s (1 face) to 3.7 min (12 faces) on 16 vCPUs, summing to 5.5 min.", "r²SCAN+rVV10 relaxation in a fixed cell, 6 runs (cell with vacuum): from 18 s (28 atoms, 4 k-points, 7 steps) to 42 s (42 atoms, 9 k-points, 6 steps) on 16 vCPUs (AMD EPYC), summing to 3.0 min.", "r²SCAN+rVV10 single point, 8 runs (cell with vacuum): from 8 s (28 atoms, 4 k-points) to 36 s (42 atoms, 9 k-points) on 16 vCPUs (AMD EPYC), summing to 2.7 min.", "r²SCAN+rVV10 single point, 4 runs: from 14 s (14 atoms, 3×3×3 k-mesh) to 25 s (28 atoms, 4 k-points, cell with vacuum) on 4 vCPUs (AMD EPYC), summing to 85 s.", "r²SCAN+rVV10 single point with band energies, 3 runs (42 atoms, 9 k-points, cell with vacuum): from 42 s (bands at 13 k-points) to 69 s (bands at 17 k-points) on 16 vCPUs (AMD EPYC), summing to 2.8 min.", "r²SCAN+rVV10 single point with band energies, 2 runs (14 atoms, bands at 1 k-point): 12 s (16 k-points) and 14 s (3×3×3 k-mesh) on 4 vCPUs (AMD EPYC).", "HSE06 single point with band energies (14 atoms, 3×3×3 k-mesh, bands at 5 k-points): 29 s on 16 vCPUs (AMD EPYC).", "HSE06 single point, 3 runs (28 atoms, 4 k-points, cell with vacuum): 50 to 69 s each on 16 vCPUs (AMD EPYC), summing to 3.0 min.", "Together these used 4.8 vCPU-hours.", "These runs were for 3 cuts of its faces together."]}}